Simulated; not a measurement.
{"formula": "MnMoF5", "space_group": "C2/c", "property": "band gap", "method": {"name": "HSE06, without phonons or spin–orbit coupling", "program": "dft", "known_error": "In our tests on 44 magnetic insulators of 3d metals, HSE06 missed the measured gap, mostly an edge of absorption, by 0.7 eV on average, and was usually too wide."}, "notes": ["The least direct gap is taken within one spin.", "Excitations within a partly filled d shell can absorb light far below this gap.", "An atomic sphere holds only a third to three quarters of a 4d or 5d ion's spin.", "Coordinates of k are in the reciprocal axes of the conventional cell.", "The remaining notes are on the crystal's structure and ground state.", "The gap in r²SCAN+U may be too narrow, but a U on Mo or W can also open a gap in a crystal that is really a metal.", "r²SCAN+U can choose the wrong magnetic order, or give one to a crystal that really has none."], "caution": "The crystal's structure or ground state is in some doubt; see the notes after the results.", "structure": {"cell": {"a": 8.867, "b": 6.576, "c": 7.69, "beta": 114.87}, "sites": [["Mn", "4e", 0, 0.4735, 0.25], ["Mo", "4a", 0, 0, 0], ["F", "4e", 0, 0.1221, 0.25], ["F", "8f", 0.0219, 0.3062, 0.9603], ["F", "8f", 0.25, 0.4538, 0.3615]], "relaxed_in": "r²SCAN+U (U = 1.7 eV on Mn and 2.7 eV on Mo)", "starting_structure": "a calculated one from the Alexandria database"}, "values": {"band_gap_eV": 3.57, "gap_type": "between opposite spins", "valence_top_at": "zone-boundary point k = (1, 0, 0)", "conduction_bottom_at": "Γ", "least_direct_gap_eV": 3.82, "least_direct_gap_at": "zone-boundary point k = (1, 0, 0)", "sizes_of_the_largest_moments_within_atomic_spheres_μB": {"Mn": 4.17, "Mo": 1.71}}, "ground_state": {"method": "r²SCAN+U", "program": "dft", "energy_above_hull_meV_per_atom": 38, "band_gap_eV": 3.75, "magnetic_order": "ferrimagnetic", "kind_of_order_is_decided_in_this_method": false}, "notes_on_the_results": {"notes": ["The valence top is in the minority spin, and the conduction bottom in the other.", "The remaining notes are on the crystal's structure and ground state.", "The magnetic order is undecided, since the lowest states are too close to rank with confidence.", "The gap depends on the order: in r²SCAN+U and on the same k-points, another state, with opposed spins and no net moment, has a gap that is 0.10 eV wider."]}, "run_times": {"this_property": ["HSE06 single point with band energies (14 atoms, 45 k-points, bands at 5 k-points, spin-polarised): 41 s on 16 vCPUs (AMD EPYC).", "PBEsol+U single point (14 atoms, 16 k-points, spin-polarised): 6 s on 4 vCPUs (AMD EPYC).", "HSE06 single point (14 atoms, 45 k-points, spin-polarised): 1.9 min on 16 vCPUs (AMD EPYC).", "Together these used 42 vCPU-minutes."]}}